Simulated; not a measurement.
{"formula": "Ti4Rh5Al", "space_group": "P4/mmm", "property": "electric field gradients and quadrupole couplings", "method": {"name": "r²SCAN", "program": "dft", "known_error": "In our tests on 74 crystals, none a known magnet or with a U, 83 quadrupole couplings lay typically 10% from the measured ones, but small ones can be far off, and in four salts with nearly degenerate d orbitals Fe's Mössbauer splittings were mostly 1.6 to 3 times too large."}, "notes": ["The gradients are for atoms at rest. Vzz is the tensor's principal value of largest size. A coupling is the size of eQVzz/h, for the isotope's tabulated quadrupole moment Q (Stone, IAEA, INDC(NDS)-0833, 2021). A site's number counts its element's sites in the structure's order.", "The gradients are those of the magnetic state, whose order, uneven filling of the orbitals or slight distortion can give a site a gradient or an asymmetry that the structure's symmetry forbids. Where it makes a site's atoms differ, the largest is given. An NQR line leaves out the hyperfine field of that order, which would split it."], "caution": "Some of these results are doubtful; see the notes after them.", "structure": {"cell": {"a": 2.947, "c": 16.608}, "sites": [["Ti", "2g", 0, 0, 0.1024], ["Ti", "2g", 0, 0, 0.3065], ["Rh", "1c", 0.5, 0.5, 0], ["Rh", "2h", 0.5, 0.5, 0.2051], ["Rh", "2h", 0.5, 0.5, 0.4067], ["Al", "1b", 0, 0, 0.5]], "relaxed_in": "r²SCAN", "starting_structure": "a calculated one from the Alexandria database"}, "values": {"sites": {"Ti1": {"Vzz_1e21_V_per_m2": -0.71, "asymmetry": 0.0, "isotope": "49Ti", "quadrupole_coupling_size_MHz": 4.25, "highest_NQR_line_MHz": 0.912}, "Ti2": {"Vzz_1e21_V_per_m2": 0.27, "asymmetry": 0.0, "isotope": "49Ti", "quadrupole_coupling_size_MHz": 1.59, "highest_NQR_line_MHz": 0.34}, "Rh1": {"Vzz_1e21_V_per_m2": 3.98, "asymmetry": 0.0}, "Rh2": {"Vzz_1e21_V_per_m2": 3.83, "asymmetry": 0.0}, "Rh3": {"Vzz_1e21_V_per_m2": -0.47, "asymmetry": 0.0}, "Al": {"Vzz_1e21_V_per_m2": -0.64, "asymmetry": 0.0, "Vzz_axis": "along c", "isotope": "27Al", "quadrupole_coupling_size_MHz": 2.28, "highest_NQR_line_MHz": 0.684}}}, "ground_state": {"method": "r²SCAN", "program": "dft", "energy_above_hull_meV_per_atom": 43, "magnetic_order": "antiferromagnetic", "kind_of_order_is_decided_in_this_method": false}, "notes_on_the_results": {"notes": ["By Löwdin's projections, Al's p orbital along the axis of Vzz holds 0.87 electrons, and the two across it 0.74 each on average. These counts move charge from anions to cations, so they compare only between sites with like neighbours, and to about 0.03 electron. In our tests an imbalance of under 0.2 electron followed the gradient poorly.", "At Ti1, Ti2, Rh1, Rh2 and Rh3, a coarser mesh of k-points may change the gradient by up to a quarter, or by 0.04 × 10²¹ V/m² where it is small.", "The remaining notes are on the crystal's structure and ground state.", "The magnetic order is undecided, since the lowest states are too close to rank with confidence. DFT often gives a metal weak moments that the real one lacks, so this one's may not be real."]}, "run_times": {"this_property": ["r²SCAN single point with electric field gradients, 2 runs (10 atoms, spin-polarised): 2.9 min (1,350 k-points) and 3.4 min (2,904 k-points) on 16 vCPUs (AMD EPYC).", "r²SCAN single point (10 atoms, 576 k-points, spin-polarised): 3.5 min on 4 vCPUs (AMD EPYC).", "Together these used 1.9 vCPU-hours."]}}